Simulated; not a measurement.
{"material": "amorphous SiO₂/largely crystalline HfO₂ with an oxide layer of 50% Tb and 50% Zr", "family": "dipole layers between amorphous silica and largely crystalline hafnia", "design": {"dopant": "Zr", "codopant": "Tb", "share": 50}, "added_cations_1e14_per_cm2": {"Tb": 3.63, "Zr": 3.63}, "method": "Learned potentials made this structure. NEP89 quenched the two films, and PET-MAD relaxed them, and then, with every mass set to 25 u, melted the middle of the stack at 5000 K, held it at 3200 K for 4.5 ps, cooled it to 1400 K in 9 ps and then to 100 K, and relaxed it. r²SCAN in our DFT code at 500 eV (PAW, Γ point, dipole correction) then relaxed it for up to 12 steps, towards 0.12 eV/Å. Atoms tagged 0 stayed where the potentials put them, and those tagged 2 moved as one body. The undoped stacks' and crystalline oxides' values were calculated beforehand in our DFT code, with the same PAW files. A threshold shift is the vacuum step of a blank, which is the same stack with a layer of HfO₂, less this stack's. The learned potential is poor for open 4f shells, so it melted Y in place of Tb, and only the DFT relaxation tells the two apart. There Tb is trivalent, with its 4f electrons held in the core, so their levels are left out of the gap.", "check_against_measurements": "This method missed its check: for six elements, differences between mean shifts were 0.32 V off, where 0.25 was allowed and predicting no change gives 0.44. That supports a large change's direction, and not its size. The other quantities are unchecked. No measured shift was compared for Tb. No measured shift was compared for Zr.", "limits": "There is no silicon channel, gate metal or fixed charge, and the layer was put at the interface by hand. The potentials have no explicit long-range electrostatics. PET-MAD's energies favour large dipoles more than r²SCAN's do, so it probably exaggerates differences between layers. The slab's free faces can set its gap. The melt's height is fixed by an assumed volume for each oxide, which the added thickness mostly repeats.", "note": "This is one small glass. Its step scatters from glass to glass by 0.6 to 1.2 V, depending on the layer, so only the mean of many is a prediction. A state's shares are as our DFT code divides it among the atoms, and another division would give other shares.", "caution": "Some of these results are doubtful; see the notes after them.", "zero_of_the_shifts": "The blank only adds HfO₂ to HfO₂, which should shift nothing, yet its vacuum step lies 0.26 ± 0.05 V from that of the stack with no layer, for an unknown cause. So the zero of these shifts is unsure by about that much, and those from the blank were mostly more negative than the measured ones.", "threshold_shift_of_all_cells_V": {"mean": -0.348, "standard_error": 0.06, "cells": 125, "mean_from_the_stack_with_no_layer": -0.085}, "r2SCAN": {"vacuum_step_hafnia_less_silica_eV": 0.734, "slab_gap_eV": 2.481, "highest_filled_state_shares": {"O": 0.95, "Si": 0.02, "Hf": 0.0, "Zr": 0.0, "Tb": 0.02}, "lowest_empty_state_shares": {"O": 0.56, "Si": 0.44, "Hf": 0.0, "Zr": 0.0, "Tb": 0.0}, "threshold_shift_V": -2.558, "largest_force_left_eV_per_angstrom": 0.079, "dopants": {"Tb": {"effective_coordination_number": 4.96, "oxygen_bond_angstrom": 2.261, "share_of_its_oxygens_on_Si": 0.47, "share_of_its_oxygens_on_Hf": 0.53}, "Zr": {"effective_coordination_number": 4.98, "oxygen_bond_angstrom": 2.063, "share_of_its_oxygens_on_Si": 0.25, "share_of_its_oxygens_on_Hf": 0.8}}, "Si_O_Si_bridges": 42, "oxygens_on_one_Si": 11, "O_O_bonds": 0}, "structure_from_the_learned_potentials": {"cell_angstrom": [10.5, 10.5, 29.0], "elements": "O Si O O O O O O Si Si O O O Si O O O Si O O Si O O O Si Si O Si Si Si Si O O O O O O Si Si O Si O Si O O O O O Si Si O O O Si O O O Si O O Si O Si O O Si Si O O O O O Hf O O O Hf O O O O O O O O O Hf O Hf O O O O O O O Hf O O O O O Hf O Hf O O O Hf O Hf Hf Hf O O O Hf O Hf Hf O O O Hf Hf O Hf O Hf O O Hf O O O Hf O Hf Hf Hf O Hf O O O Zr O Tb Tb O O Zr O Tb O O O O O O Zr Zr Tb O O O", "tags": "1100001100011111010100011011000110001000100101011100010010010101011010002121112222112222121221221112211112122222121211112112212221221111121221111111111111111111111111", "positions_angstrom": [[3.449, 2.433, 13.878], [0.461, 1.499, 8.916], [7.84, 9.416, 5.588], [8.157, 5.403, 7.377], [1.144, 0.239, 5.835], [3.814, 4.537, 5.575], [7.777, 9.091, 9.89], [10.264, 0.285, 15.077], [5.002, 1.686, 6.11], [2.759, 5.348, 6.538], [5.724, 2.92, 5.364], [4.007, 0.395, 12.218], [5.364, 9.5, 10.528], [5.101, 9.722, 12.125], [7.081, 4.807, 11.018], [9.19, 4.771, 12.395], [7.448, 3.324, 8.886], [8.526, 5.446, 11.113], [1.737, 1.59, 7.957], [4.981, 5.636, 10.003], [8.158, 5.497, 5.75], [0.932, 2.723, 5.637], [3.029, 6.828, 5.956], [8.498, 7.03, 11.343], [3.339, 7.45, 13.489], [9.995, 9.21, 8.64], [10.168, 8.648, 10.128], [0.65, 2.304, 11.98], [6.322, 9.556, 6.154], [4.019, 7.942, 6.572], [8.679, 4.283, 8.428], [5.229, 3.06, 10.068], [9.299, 5.008, 9.724], [1.177, 5.092, 6.437], [6.14, 9.698, 7.772], [0.122, 8.522, 5.592], [4.066, 7.423, 15.037], [4.744, 5.787, 8.434], [5.435, 4.437, 5.819], [9.903, 0.354, 8.69], [5.527, 4.408, 10.962], [5.652, 0.36, 5.494], [0.051, 3.935, 6.214], [5.085, 4.137, 12.452], [9.838, 3.474, 7.609], [6.793, 0.955, 9.608], [8.956, 8.503, 7.628], [9.686, 2.213, 12.753], [2.95, 0.979, 13.303], [6.189, 2.32, 9.015], [4.578, 7.365, 8.008], [5.369, 8.294, 5.74], [9.338, 4.465, 5.261], [8.825, 8.588, 11.07], [8.583, 6.984, 5.35], [2.973, 9.179, 6.481], [0.416, 2.144, 10.316], [1.333, 9.26, 6.438], [5.412, 1.902, 7.655], [9.895, 4.14, 14.709], [9.041, 8.372, 6.006], [6.284, 10.066, 13.227], [1.845, 1.586, 6.337], [8.935, 9.476, 12.367], [5.596, 4.886, 7.381], [9.011, 3.593, 13.477], [6.472, 9.885, 9.393], [3.397, 1.702, 5.927], [3.046, 6.009, 12.939], [3.217, 5.222, 8.12], [0.969, 8.95, 7.995], [6.674, 5.241, 5.12], [6.431, 7.773, 23.454], [5.239, 2.144, 15.96], [10.388, 6.035, 23.827], [10.278, 6.927, 15.566], [5.078, 0.659, 19.648], [3.807, 5.918, 20.229], [2.33, 9.531, 23.874], [5.134, 9.522, 23.823], [2.648, 4.276, 22.05], [10.429, 4.287, 21.864], [3.948, 9.395, 20.25], [9.046, 5.602, 17.519], [2.33, 6.025, 23.868], [7.904, 0.777, 22.063], [6.43, 0.774, 23.45], [7.576, 9.527, 23.88], [10.051, 7.953, 19.687], [10.435, 0.778, 21.867], [6.476, 1.26, 18.319], [10.38, 2.538, 23.818], [2.654, 0.776, 22.059], [9.258, 6.118, 20.199], [5.185, 7.768, 21.865], [7.907, 7.781, 22.069], [10.214, 1.541, 16.677], [3.966, 7.478, 18.097], [7.942, 1.244, 16.057], [5.177, 4.273, 21.857], [2.324, 2.53, 23.869], [6.302, 9.336, 19.089], [9.159, 4.313, 19.245], [6.402, 6.176, 19.622], [0.169, 4.755, 16.516], [10.437, 7.792, 21.874], [1.03, 9.578, 19.743], [7.901, 4.282, 22.057], [3.768, 6.025, 22.34], [7.571, 2.527, 23.869], [9.019, 6.031, 22.353], [1.18, 4.279, 23.447], [7.408, 10.072, 17.453], [5.183, 0.769, 21.862], [9.082, 9.583, 20.316], [5.133, 6.018, 23.819], [5.266, 7.724, 19.721], [9.316, 2.524, 20.198], [7.004, 2.776, 17.023], [4.81, 5.868, 16.378], [5.129, 2.526, 23.816], [2.059, 5.561, 16.573], [1.333, 7.316, 18.833], [1.186, 7.781, 23.457], [1.181, 0.78, 23.452], [0.692, 4.536, 18.614], [3.77, 9.526, 22.346], [7.576, 6.024, 23.878], [9.014, 2.531, 22.344], [4.308, 4.688, 18.002], [10.386, 9.539, 23.838], [3.764, 2.527, 22.339], [3.661, 0.442, 18.313], [4.46, 2.553, 20.131], [9.164, 0.416, 18.078], [10.298, 0.737, 19.712], [8.768, 8.329, 17.996], [6.426, 4.275, 23.445], [2.578, 9.134, 18.559], [9.023, 9.531, 22.358], [2.655, 7.778, 22.062], [5.38, 4.429, 19.738], [1.879, 9.669, 16.851], [7.122, 3.79, 18.865], [4.632, 8.302, 12.81], [8.52, 7.175, 16.422], [4.115, 4.691, 15.008], [3.103, 1.358, 16.411], [2.202, 4.385, 13.974], [2.029, 8.334, 13.412], [2.814, 0.098, 14.634], [5.805, 8.728, 14.944], [9.194, 3.205, 17.29], [0.968, 8.958, 15.072], [0.959, 1.449, 18.25], [7.543, 2.986, 13.82], [1.322, 3.692, 12.186], [1.537, 1.059, 12.473], [5.548, 9.865, 16.391], [1.264, 2.89, 16.025], [5.446, 3.37, 14.338], [2.405, 5.643, 18.581], [8.383, 0.379, 13.938], [7.881, 9.074, 15.463], [6.449, 7.038, 16.019], [6.402, 4.444, 15.978]]}, "structure_after_r2SCAN": {"cell_angstrom": [10.5, 10.5, 29.0], "elements": "O Si O O O O O O Si Si O O O Si O O O Si O O Si O O O Si Si O Si Si Si Si O O O O O O Si Si O Si O Si O O O O O Si Si O O O Si O O O Si O O Si O Si O O Si Si O O O O O Hf O O O Hf O O O O O O O O O Hf O Hf O O O O O O O Hf O O O O O Hf O Hf O O O Hf O Hf Hf Hf O O O Hf O Hf Hf O O O Hf Hf O Hf O Hf O O Hf O O O Hf O Hf Hf Hf O Hf O O O Zr O Tb Tb O O Zr O Tb O O O O O O Zr Zr Tb O O O", "tags": "1100001100011111010100011011000110001000100101011100010010010101011010002121112222112222121221221112211112122222121211112112212221221111121221111111111111111111111111", "positions_angstrom": [[3.325, 2.48, 13.732], [0.431, 1.53, 8.884], [7.84, 9.416, 5.588], [8.157, 5.403, 7.377], [1.144, 0.239, 5.835], [3.814, 4.537, 5.575], [7.776, 9.172, 9.879], [10.13, 0.428, 14.897], [5.002, 1.686, 6.11], [2.759, 5.348, 6.538], [5.724, 2.92, 5.364], [3.868, 0.447, 12.013], [5.282, 9.486, 10.414], [4.948, 9.755, 11.991], [7.044, 4.775, 10.964], [9.074, 4.883, 12.418], [7.448, 3.324, 8.886], [8.458, 5.477, 11.08], [1.737, 1.59, 7.957], [4.983, 5.705, 9.994], [8.158, 5.497, 5.75], [0.932, 2.723, 5.637], [3.029, 6.828, 5.956], [8.369, 7.06, 11.243], [3.158, 7.514, 13.348], [9.995, 9.21, 8.64], [10.144, 8.636, 10.121], [0.529, 2.394, 11.889], [6.322, 9.556, 6.154], [4.019, 7.942, 6.572], [8.679, 4.283, 8.428], [5.17, 3.126, 10.0], [9.279, 5.019, 9.722], [1.177, 5.092, 6.437], [6.14, 9.698, 7.772], [0.122, 8.522, 5.592], [3.872, 7.523, 14.897], [4.744, 5.787, 8.434], [5.435, 4.437, 5.819], [9.903, 0.354, 8.69], [5.475, 4.45, 10.933], [5.652, 0.36, 5.494], [0.051, 3.935, 6.214], [4.966, 4.22, 12.39], [9.838, 3.474, 7.609], [6.734, 0.986, 9.637], [8.956, 8.503, 7.628], [9.535, 2.274, 12.585], [2.844, 1.031, 13.142], [6.165, 2.35, 9.019], [4.578, 7.365, 8.008], [5.369, 8.294, 5.74], [9.338, 4.465, 5.261], [8.794, 8.607, 11.059], [8.583, 6.984, 5.35], [2.973, 9.179, 6.481], [0.313, 2.264, 10.224], [1.333, 9.26, 6.438], [5.412, 1.902, 7.655], [9.695, 4.043, 14.665], [9.041, 8.372, 6.006], [6.131, 10.119, 13.067], [1.845, 1.586, 6.337], [8.909, 9.452, 12.377], [5.596, 4.886, 7.381], [8.854, 3.604, 13.378], [6.45, 9.914, 9.383], [3.397, 1.702, 5.927], [2.878, 6.06, 12.837], [3.217, 5.222, 8.12], [0.969, 8.95, 7.995], [6.674, 5.241, 5.12], [6.24, 7.882, 23.263], [5.078, 2.241, 15.879], [10.196, 6.143, 23.637], [10.091, 6.94, 15.391], [4.898, 0.756, 19.466], [3.612, 6.028, 20.041], [2.138, 9.639, 23.684], [4.943, 9.63, 23.633], [2.457, 4.384, 21.86], [10.238, 4.395, 21.673], [3.76, 9.486, 20.058], [8.845, 5.701, 17.362], [2.139, 6.133, 23.678], [7.713, 0.885, 21.872], [6.239, 0.882, 23.26], [7.385, 9.635, 23.69], [9.879, 8.064, 19.511], [10.244, 0.886, 21.676], [6.357, 1.341, 18.203], [10.189, 2.646, 23.627], [2.463, 0.884, 21.869], [9.072, 6.24, 20.019], [4.994, 7.876, 21.675], [7.716, 7.889, 21.879], [10.063, 1.681, 16.504], [3.786, 7.56, 17.896], [7.792, 1.355, 15.912], [4.986, 4.381, 21.667], [2.133, 2.638, 23.679], [6.126, 9.412, 18.902], [8.994, 4.42, 19.114], [6.199, 6.277, 19.442], [-0.014, 4.886, 16.387], [10.246, 7.9, 21.684], [0.859, 9.675, 19.558], [7.71, 4.39, 21.867], [3.577, 6.133, 22.15], [7.38, 2.635, 23.678], [8.828, 6.139, 22.163], [0.989, 4.387, 23.257], [7.271, 10.159, 17.318], [4.992, 0.878, 21.672], [8.909, 9.698, 20.118], [4.942, 6.126, 23.629], [5.08, 7.827, 19.539], [9.147, 2.614, 20.014], [6.872, 2.871, 16.926], [4.632, 5.981, 16.238], [4.938, 2.634, 23.626], [1.894, 5.659, 16.384], [1.146, 7.429, 18.616], [0.995, 7.889, 23.267], [0.99, 0.888, 23.261], [0.518, 4.668, 18.443], [3.579, 9.634, 22.155], [7.385, 6.132, 23.688], [8.823, 2.639, 22.153], [4.126, 4.787, 17.829], [10.195, 9.647, 23.648], [3.573, 2.635, 22.149], [3.503, 0.514, 18.128], [4.273, 2.649, 19.929], [9.042, 0.504, 17.879], [10.146, 0.844, 19.522], [8.602, 8.421, 17.811], [6.235, 4.383, 23.255], [2.394, 9.228, 18.371], [8.832, 9.639, 22.167], [2.464, 7.887, 21.872], [5.189, 4.526, 19.565], [1.712, 9.74, 16.646], [6.947, 3.892, 18.738], [4.459, 8.349, 12.661], [8.335, 7.253, 16.247], [3.995, 4.772, 14.88], [2.907, 1.428, 16.254], [2.057, 4.428, 13.946], [1.854, 8.402, 13.21], [2.732, 0.118, 14.447], [5.62, 8.823, 14.803], [9.038, 3.303, 17.2], [0.758, 9.043, 14.867], [0.836, 1.529, 18.054], [7.381, 2.982, 13.65], [1.164, 3.79, 12.118], [1.422, 1.133, 12.326], [5.407, 9.976, 16.23], [1.16, 2.999, 15.88], [5.324, 3.432, 14.276], [2.238, 5.764, 18.4], [8.201, 0.483, 13.832], [7.72, 9.17, 15.312], [6.268, 7.13, 15.85], [6.288, 4.526, 15.837]]}, "notes_on_the_results": {"known_limit": "Where our DFT code holds a lanthanide's 4f shell in the core, it uses pslibrary's PAW files with an added f projector. That projector was set by agreement with VASP, so a repeat in VASP isn't wholly independent. "}, "run_times": ["melt and quench of 2 cells with the learned potential PET-MAD, 64 runs (166 atoms): 2,493 to 5,575 s each on 4 vCPUs (AMD EPYC, Intel Xeon).", "r²SCAN relaxation in our DFT code, 127 runs (166 atoms): 112 to 939 s each on 16 vCPUs (AMD EPYC, Intel Xeon).", "HSE06 single point in our DFT code, 4 runs (166 atoms): 434 to 899 s each on 16 vCPUs (AMD EPYC, Intel Xeon)."]}